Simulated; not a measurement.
{"formula": "Ba3FeSbO7", "space_group": "I4mm", "property": "lattice thermal conductivity", "of": {"temperature_K": 600}, "method": {"name": "the phonons' Boltzmann equation with three-phonon, four-phonon and isotope scattering but none by spins, and wave-like tunnelling between branches, on forces from r²SCAN+U", "program": "The DFT code, phono3py 4.13 and FourPhonon 1.3, with our own scripts for the force constants", "known_error": "In our test of r²SCAN near 300 K on 7 crystals with such strongly damped phonons, it was typically a factor of 1.4 from the measured value, and mostly too low. None of those was a metal or a magnet, or held hydrogen."}, "notes": ["The crystal is taken as perfectly ordered, and any mixing of its elements on one kind of site, as in a solid solution, would usually lower the conductivity, and greatly if their masses differ widely.", "The conductivity is a mean over directions, for the perfect lattice as it is at 0 K, whether or not that survives to this temperature.", "The force constants were fitted to the forces in 58 randomly displaced supercells, with Born charges found by perturbation theory with PBEsol+U, on the crystal as relaxed in that, with a U of 3.5 eV on Fe.", "The strongest bonds set the cubic forces' share, which says little of a loosely held atom.", "The carriers' medians are weighted by the heat that each mode carries, and that of the free path needn't be the product of the other two. These medians follow whichever modes still carry the heat, so more scattering can raise them.", "The carriers' speed along a direction is only its part that way, and the figures that name no direction are of the mean.", "Branches are counted from the lowest at each wavevector.", "The phonons' mesh has 726 wavevectors, and a listed mode's share of the heat is that of all its equivalent wavevectors together. The modes nearest Γ also stand for the longer waves that the mesh misses, so their shares, and those of the lowest frequencies, depend on the mesh.", "Tunnelling between branches is in the conductivity, and is left out of the shares of the heat and of the medians.", "An element's sites are numbered in the order in which the structure lists them.", "The heat capacity and the diffusivity too are the vibrations' alone.", "Wavevectors q are in the reciprocal axes of the conventional cell.", "The values leave out spin–orbit coupling.", "The remaining notes are on the crystal's structure and ground state.", "In our tests on oxides, the gap in r²SCAN with a U missed measured ones by 0.5 eV on average, and was about as often too wide as too narrow.", "r²SCAN+U can choose the wrong magnetic order, or give one to a crystal that really has none."], "caution": "Some of these results are doubtful; see the notes after them.", "values": {"conductivity_W_per_m_K": 2.7, "conductivity_by_axis_W_per_m_K": {"a": 3.3, "b": 3.3, "c": 1.3}, "isotopically_pure_conductivity_W_per_m_K": 2.7, "conductivity_in_100_nm_grains_W_per_m_K": 2.2, "conductivity_by_axis_within_one_100_nm_grain_W_per_m_K": {"a": 2.8, "b": 2.8, "c": 0.9}, "frequency_below_which_heat_is_carried_in_100_nm_grains_cm-1": {"50%": 71, "90%": 311}, "percent_of_heat_by_the_lowest_three_branches_in_100_nm_grains": 55, "lattice_thermal_diffusivity_mm2_per_s": 1.0, "isochoric_heat_capacity_MJ_per_m3_K": 2.61, "heat_carriers": {"median_free_path_nm": 14, "median_speed_km_per_s": 2.6, "median_lifetime_ps": 5.4, "percent_of_heat_capacity_that_carries_half_the_heat": 0.82}, "heat_carriers_along_the_best_direction": {"median_speed_km_per_s": 2.2, "median_lifetime_ps": 4.5, "percent_of_heat_capacity_that_carries_half_the_heat": 0.71}, "heat_carriers_along_the_worst_direction": {"median_speed_km_per_s": 2.2, "median_lifetime_ps": 18, "percent_of_heat_capacity_that_carries_half_the_heat": 0.05}, "frequency_below_which_heat_is_carried_cm-1": {"50%": 59, "90%": 284}, "percent_of_heat_by_frequency_cm-1": {"0 to 50": 44, "50 to 100": 30, "100 to 150": 5, "150 to 200": 5, "200 to 250": 5, "250 to 300": 3, "300 to 350": 4, "over 350": 4}, "percent_of_heat_by_branch": {"1": 22, "2": 22, "3": 20, "4": 4, "5": 4, "6": 2, "7 to 36": 26}, "modes_that_carry_the_most_heat": [{"branch": 3, "at": "q = (1/11, 0, 1/3)", "equivalent_wavevectors": 8, "frequency_cm-1": 47, "speed_km_per_s": 5.0, "lifetime_ps": 12, "percent_of_heat": 5.7}, {"branch": 1, "at": "q = (1/11, 0, 0)", "equivalent_wavevectors": 4, "frequency_cm-1": 21, "speed_km_per_s": 2.9, "lifetime_ps": 37, "percent_of_heat": 3.9}, {"branch": 3, "at": "q = (1/11, 0, 0)", "equivalent_wavevectors": 4, "frequency_cm-1": 42, "speed_km_per_s": 5.3, "lifetime_ps": 11, "percent_of_heat": 3.8}, {"branch": 2, "at": "q = (1/11, 0, 1/3)", "equivalent_wavevectors": 8, "frequency_cm-1": 30, "speed_km_per_s": 3.3, "lifetime_ps": 18, "percent_of_heat": 3.7}, {"branch": 2, "at": "q = (1/11, 0, 0)", "equivalent_wavevectors": 4, "frequency_cm-1": 27, "speed_km_per_s": 3.5, "lifetime_ps": 18, "percent_of_heat": 2.6}, {"branch": 3, "at": "q = (0, 0, 1/3)", "equivalent_wavevectors": 2, "frequency_cm-1": 22, "speed_km_per_s": 4.3, "lifetime_ps": 37, "percent_of_heat": 2.3}, {"branch": 1, "at": "q = (1/11, 0, 1/3)", "equivalent_wavevectors": 8, "frequency_cm-1": 24, "speed_km_per_s": 2.5, "lifetime_ps": 17, "percent_of_heat": 2.1}, {"branch": 2, "at": "q = (1/11, 0, 2/3)", "equivalent_wavevectors": 8, "frequency_cm-1": 37, "speed_km_per_s": 2.9, "lifetime_ps": 16, "percent_of_heat": 2.0}], "heat_capacity_weighted_anharmonic_linewidth_percent_of_frequency": 5.8, "cubic_forces_at_classical_thermal_displacements_percent_of_harmonic": 23, "four_phonon_percent_of_heat_carrying_phonons_scattering": 13, "tunnelling_percent_of_conductivity": 18}, "structure": {"cell": {"a": 4.035, "c": 22.275}, "sites": [["Ba", "2a", 0, 0, 0], ["Ba", "2a", 0, 0, 0.1688], ["Ba", "2a", 0, 0, 0.37], ["Fe", "2a", 0, 0, 0.574], ["Sb", "2a", 0, 0, 0.777], ["O", "2a", 0, 0, 0.486], ["O", "2a", 0, 0, 0.6914], ["O", "2a", 0, 0, 0.8661], ["O", "4b", 0, 0.5, 0.0839], ["O", "4b", 0, 0.5, 0.2811]], "relaxed_in": "r²SCAN+U (U = 2.5 eV on Fe)", "starting_structure": "a calculated one, made by putting other elements into a structure from the Materials Project or the Crystallography Open Database and relaxing it with the learned potential PET-OMat"}, "ground_state": {"method": "r²SCAN+U", "program": "dft", "energy_above_hull_meV_per_atom": 2, "magnetic_order": "antiferromagnetic"}, "notes_on_the_results": {"notes": ["The forces are those of the antiferromagnetic state that was calculated, at 0 K. Its spins then have less symmetry than the crystal, so the fit averages the force constants over their domains, and misses the harmonic forces by 0.9%. Heat that the spins carry is left out, and so is their scattering of phonons. That scattering would lower the lattice's part, above all where the spins are disordered. In our test at 300 K, MnF₂, MnO and MnTe, and NiO and Fe₂O₃ with a U, came out at 0.7 to 1.4 times their measured conductivities, but Cr₂O₃ at 3.4 times.", "The conductivity would be 13% higher without four-phonon scattering, and 1% lower in the relaxation-time approximation.", "Our own correction for the longest sound waves, which phono3py's mesh samples poorly, gives 11% of the conductivity.", "The grains' walls are taken to scatter every phonon. The conductivity in grains includes 0.47 W/(m K) of tunnelling, which was calculated again with the walls' scattering added to the modes' widths. The values by axis within one grain include tunnelling.", "Tunnelling isn't calculated again for the mean values without four-phonon scattering and with one isotope of each element, but is held at 0.47 W/(m K).", "By the fitted force constants, the lowest optical mode at Γ is 64 cm⁻¹, moving the atoms mostly perpendicular to c, with 63% of its kinetic energy on Ba (30% on Ba3 and 28% on Ba1), 15% on Sb and 13% on O; and the lowest mode of the waves that double the cell, at the zone-boundary point q = (0, 0, 1), is 33 cm⁻¹, moving the atoms mostly perpendicular to c, with 55% of its kinetic energy on Ba (27% on Ba2 and 16% on Ba3), 20% on Sb and 17% on O. Under 40 cm⁻¹ the fit can be off by tens of cm⁻¹, and can hide a weak instability. A mode can be low because its atoms are heavy, so these shares needn't show which atom is held most loosely.", "At 600 K its phonons are strongly damped. Heat then also shifts their frequencies, which is left out, and can change the value by a third or more.", "A separate calculation of its harmonic spectrum, by frozen waves, found no imaginary mode at its own wavevectors."]}, "run_times": {"this_property": ["Drawing of randomly displaced supercells: 2 s on 4 vCPUs (Intel Xeon).", "r²SCAN+U single point, 62 runs (spin-polarised): from 22 s (72 atoms, 2×2×2 k-mesh) to 1.7 min (120 atoms, 2×2×2 k-mesh) on 16 vCPUs (AMD EPYC), summing to 54 min.", "PBEsol+U single point (24 atoms, 32 k-points, spin-polarised): 21 s on 4 vCPUs (AMD EPYC).", "PBEsol+U single point (24 atoms, 128 k-points, spin-polarised): 15 s on 16 vCPUs (AMD EPYC).", "PBEsol+U relaxation (24 atoms, 32 k-points, spin-polarised, 7 steps): 23 s on 16 vCPUs (AMD EPYC).", "PBEsol+U single point with band energies, 2 runs (24 atoms, 128 k-points, spin-polarised): 27 s (bands at 30 k-points) and 38 s (bands at 49 k-points) on 16 vCPUs (AMD EPYC).", "PBEsol+U DFPT permittivity and Born charges with their ground state (24 atoms, 64 k-points, further k-points of its own for the field's response, spin-polarised): 56 s on 16 vCPUs (AMD EPYC).", "phono3py and FourPhonon, phonon Boltzmann transport with three-phonon scattering and randomly sampled four-phonon processes, after a fit of force constants to given forces (12 atoms, 726 three-phonon q-points): 4.9 min on 16 vCPUs (Intel Xeon).", "Together these used 16 vCPU-hours."]}}